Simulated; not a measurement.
{"formula": "CuMgInTe3", "space_group": "Cm", "property": "doping limits", "method": {"name": "r²SCAN+rVV10 supercells of the charged native defects, at one k-point, corrected for their size, and set against HSE06's band edges", "program": "VASP 6.6.1, with our DFT code for the band edges and the permittivity, and pydefect 0.10.1 for the correction", "known_error": "Where two crystals' limits differed by 0.75 eV or more, the one with the lower value had reached the higher measured carrier density in 26 of 26 p-type pairs, mostly against three oxides, and 36 of 47 n-type ones, and in wide gaps the limits can be too hopeful by 0.7 eV or more."}, "notes": ["The limits are from vacancies of Cu, Mg, In and Te; interstitial Cu, Mg, In and Te; the antisites Te on Cu, Te on Mg, Te on In, Cu on Te, Mg on Te, Mg on Cu, In on Te, In on Cu, In on Mg, Cu on Mg, Cu on In and Mg on In. Net charges are in brackets, with any spin. With its electrons paired, each is taken at its usual charges, or, if it has none, at growing charges of both signs, up to one that is too great for it, and beyond 4 only as far as its ions' full charges lead. Unpaired electrons are tried where one of those states has a level for them. A listed state needn't be the defect's stable one anywhere in the gap, and at a high charge may include carriers that the host traps beside it. The supercell has 48 atoms, and its images lie 10.9 Å apart. There, at one mean-value k-point, away from Γ, VASP relaxed 142 defect structures with PBEsol, and then, with r²SCAN+rVV10, each defect's best at each charge that it held. A relaxation stops, often at its first step in the second functional, once it is predicted to gain under 4 meV more in the first or 8 meV in the second, and that gain is counted. One that runs out of steps may have up to 50 meV left. The size correction (after Kumagai and Oba) uses a static permittivity of 10.5 to 11.0 by axis.", "A limit is the Fermi level at which the first of these native defects costs nothing, and says nothing of whether a dopant dissolves or is shallow.", "The remaining notes are on the crystal's structure and ground state.", "r²SCAN+rVV10 puts Cu's and Ag's filled d levels too high, so such a compound's gap is typically 0.6 to 1.1 eV too narrow, and can close.", "With spin–orbit coupling a gap in r²SCAN+rVV10 is usually too narrow, so it needn't be nearer the real one than the gap without."], "caution": "Some of these results are doubtful; see the notes after them.", "structure": {"cell": {"a": 14.748, "b": 4.443, "c": 6.277, "beta": 115.18}, "sites": [["Cu", "2a", 0, 0, 0], ["Mg", "2a", 0.3384, 0, 0.3245], ["In", "2a", 0.6631, 0, 0.6373], ["Te", "2a", 0.1572, 0, 0.9131], ["Te", "2a", 0.4985, 0, 0.2042], ["Te", "2a", 0.8448, 0, 0.5957]], "relaxed_in": "r²SCAN+rVV10", "starting_structure": "a calculated one, made by putting other elements into a structure from the Materials Project or the Crystallography Open Database and relaxing it with the learned potential PET-OMat"}, "values": {"host_band_gap_eV": 1.42, "p_type_limit_above_valence_band_eV": 0.28, "n_type_limit_below_conduction_band_eV": 0.56, "growth_for_these_limits": "the best for each doping"}, "ground_state": {"method": "r²SCAN+rVV10", "program": "our DFT code", "energy_above_hull_meV_per_atom": 27, "magnetic_order": "none"}, "notes_on_the_results": {"notes": ["Aligned by the mean electrostatic potential, HSE06's valence-band top lies 0.45 eV below r²SCAN+rVV10's, and its conduction-band bottom 0.12 eV above r²SCAN+rVV10's, whose gap is 0.86 eV with the supercell's settings. These values leave out spin–orbit coupling, which narrows the ground state's gap by 0.12 eV. The chemical potentials are bounded by the crystal's competing phases, calculated in our DFT code with r²SCAN+rVV10 at 0 K. Any lower form of its own formula is ignored. These energies put the crystal 27 meV per atom above its competing phases of other formulas, which is within the functional's error, so it is taken as level with them, which narrows the chemical potentials' range or fixes them.", "p-type limit: 0.28 eV, counted from the valence-band top into the gap. With the Fermi level there, In on Mg (+) costs nothing. By HSE06's edges that is too near the edge to tell whether p-type doping is hindered. This is with chemical potentials, counted from the elements at 0 K, of −0.07 eV for Cu, −1.97 eV for Mg, −1.09 eV for In and −0.09 eV for Te, in equilibrium with solid MgTe from the Materials Project, solid CuInTe₂ from the Materials Project, solid Cu₅Te₄ from our own calculations and solid MgTe₂ from the Materials Project. The limit depends on how stable solid Cu₅Te₄ really is, for which only a predicted structure was used.", "In that growth, with the Fermi level at the valence-band top, the formation energies, in the order in which the donors would pin it, are −0.28 eV for In on Mg (+), −0.12 eV for Mg on Cu (+), 0.13 eV for In on Cu (2+), 0.44 eV for interstitial Cu (+), 0.91 eV for interstitial Mg (2+), 1.34 eV for Te on Mg (2+), 2.05 eV for interstitial In (3+), 2.30 eV for Te on Cu (3+), 1.86 eV for interstitial In (2+, spin 1/2), 1.99 eV for Te on Cu (2+, spin 1/2), 3.34 eV for In on Te (3+), 2.25 eV for the Te vacancy (2+), 3.49 eV for Cu on Te (3+), 4.65 eV for Mg on Te (4+), 1.23 eV for In on Cu (+, spin 1/2), 1.30 eV for Te on In (+), 1.37 eV for Te on Cu (+), 1.38 eV for Te on Mg (+, spin 1/2), 3.02 eV for In on Te (2+, spin 1/2), 4.54 eV for Mg on Te (3+, spin 1/2), 3.40 eV for Mg on Te (2+), 4.09 eV for Cu on Te (2+, spin 1/2), 2.05 eV for interstitial In (+), 2.13 eV for interstitial Mg (+, spin 1/2), 2.86 eV for the Te vacancy (+, spin 1/2), 2.86 eV for Cu on Te (+), 2.87 eV for In on Te (+) and 3.66 eV for Mg on Te (+, spin 1/2). Where a defect costs more at a greater charge, by these energies it never takes that charge with the Fermi level in the gap. In on Mg (+) has 4 Te at 2.80 to 2.85 Å, where Mg had 4 Te at 2.77 to 2.82 Å.", "n-type limit: 0.56 eV, counted from the conduction-band bottom into the gap. With the Fermi level there, Cu on Mg (−) costs nothing. This is with chemical potentials, counted from the elements at 0 K, of −0.02 eV for Cu, −1.63 eV for Mg, −0.44 eV for In and −0.43 eV for Te, in equilibrium with solid MgTe from the Materials Project, solid CuInTe₂ from the Materials Project, solid InTe (structure by analogy) and solid MgIn₂Te₄ from the Materials Project. The limit depends on how stable solid InTe really is, for which only a predicted structure was used.", "In that growth, with the Fermi level at the conduction-band bottom, the formation energies, in the order in which the acceptors would pin it, are −0.56 eV for Cu on Mg (−), −0.47 eV for the Cu vacancy (−), −0.35 eV for Mg on In (−), −0.48 eV for the Mg vacancy (2−), −0.24 eV for Cu on In (2−), 0.48 eV for the In vacancy (3−), 0.72 eV for the In vacancy (2−, spin 1/2), 0.36 eV for the Mg vacancy (−, spin 1/2), 0.37 eV for Cu on In (−, spin 1/2), 1.59 eV for In on Te (3−), 2.81 eV for Cu on Te (4−, spin 1/2), 2.17 eV for Cu on Te (3−), 1.50 eV for the Te vacancy (2−), 1.55 eV for In on Mg (2−, spin 1/2), 1.89 eV for In on Te (2−, spin 1/2), 4.24 eV for Mg on Te (4−), 1.08 eV for In on Mg (−), 2.38 eV for Cu on Te (2−, spin 1/2), 3.57 eV for Mg on Te (3−, spin 1/2), 2.78 eV for interstitial Te (2−), 1.79 eV for the Te vacancy (−, spin 1/2), 3.69 eV for Mg on Te (2−, spin 1), 1.96 eV for In on Te (−), 2.30 eV for Cu on Te (−), 2.58 eV for interstitial Te (−, spin 1/2) and 3.51 eV for Mg on Te (−, spin 1/2). Where a defect costs more at a greater charge, by these energies it never takes that charge with the Fermi level in the gap. Cu on Mg (−) has 4 Te at 2.57 to 2.60 Å, where Mg had 4 Te at 2.77 to 2.82 Å.", "Te on Mg (4+), Te on Mg (3+), Te on In (3+), Te on In (2+), In on Te (5+) and In on Te (4+) are left out, since each doesn't hold that charge here, and takes electrons from the valence band or from distant atoms. Interstitial Te (3−) is left out, since it doesn't hold that charge here, and gives electrons to the conduction band or to distant atoms. Whether a defect holds a charge was tested only in PBEsol or r²SCAN, so a state that is left out might be held with the Fermi level between r²SCAN's band edge and HSE06's. The p-type limit lies beyond r²SCAN's own band edge, so such a state could pin the Fermi level sooner. A hole or an electron in a wide orbital that is made of a band's own states is taken to move with that band's edge from r²SCAN to HSE06. The formation energies above include that change, which is 0.45 eV for the Te vacancy (+, spin 1/2) and 0.45 eV for Te on Cu (2+, spin 1/2)."]}, "run_times": {"this_property": ["Our DFT code, r²SCAN single point, 2 runs (6 atoms): 12 s (48 k-points) and 22 s (192 k-points) on 4 vCPUs (AMD EPYC).", "Our DFT code, r²SCAN single point with band energies, 2 runs (6 atoms, 135 k-points): 18 s (bands at 22 k-points) and 35 s (bands at 164 k-points) on 4 vCPUs (AMD EPYC).", "Our DFT code, HSE06 single point with band energies (6 atoms, 72 k-points, bands at 3 k-points): 80 s on 16 vCPUs (AMD EPYC).", "Our DFT code, r²SCAN single point with band energies (6 atoms, 135 k-points, bands at 4 k-points): 12 s on 4 vCPUs (Intel Xeon 6975P-C).", "Our DFT code, r²SCAN DFPT Γ-point phonons, permittivity and Born charges with their ground state (6 atoms, 135 k-points, further k-points of its own for the field's response): 4.6 min on 4 vCPUs (Intel Xeon 6975P-C).", "pydefect, finite-size charge corrections, 198 runs: 1 to 5 s each on 4 vCPUs, summing to 7.4 min.", "Its runs, timed or not, include those on the perfect crystal, and any on an element, but not those behind its hull of competing phases."]}}